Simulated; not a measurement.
{"formula": "FeCoIr2", "space_group": "I4/mmm", "property": "magnetic ground state among collinear orders", "method": {"name": "r²SCAN", "program": "dft", "known_error": "On metals of V to Ni other than oxides and halides in our tests, it told rightly whether a magnet has a net moment or is an antiferromagnet in 82 of 96, made strong magnets' net moments 14% too large on average, and gave moments to 13 of 22 that have no magnetic order. Its competing phases and elements may have used any of our builds. Put on one zero, their energies agreed within 0.13 meV per atom in nine of ten, but about one magnetic run in fifty ended in another state."}, "notes": ["The moments are spins alone, and a site's is that within a sphere whose radius is about 0.4 of its atom's shortest bond.", "The values with spin–orbit coupling rest on a further run, with no atom moved and the spins started along c. All the others leave it out.", "r²SCAN puts the magnetic metals Cr, Fe and Co too low in energy beside many of their compounds, so one that has been made can seem unstable, most of all where that element is among its competing phases.", "Plain r²SCAN's moments in the antiferromagnetic metals that we tested were about right where the measured ones are large, but 1 to 2 μB too high where those are about 2 μB or less. Plain r²SCAN also gives moments, small or large, to many metals that have no magnetic order."], "caution": "Some of these results are doubtful; see the notes after them.", "structure": {"cell": {"a": 3.807, "c": 7.149}, "sites": [["Fe", "2a", 0, 0, 0], ["Co", "2b", 0, 0, 0.5], ["Ir", "4d", 0, 0.5, 0.25]], "relaxed_in": "r²SCAN", "starting_structure": "a calculated one from the Alexandria database"}, "values": {"magnetic_order": "antiferromagnetic", "kind_of_order_is_decided_in_this_method": true, "net_moment_μB_per_formula_unit": 0.0, "site_moments_μB": {"Fe": [3.12, -3.12], "Co": [1.91, -1.91]}, "with_spin_orbit": {"sizes_of_spin_moments_μB": {"Fe": 3.1, "Co": 1.88}}, "without_it_on_the_same_k_points": {"sizes_of_spin_moments_μB": {"Fe": 3.12, "Co": 1.91}}, "list_of_orders": [{"order": "the ground state's order (spins opposed in half of the Co–Fe pairs at 2.66 Å, none at 3.67 Å and all of the Fe–Fe pairs at 3.76 Å)", "energy_meV_per_magnetic_atom": -120}, {"order": "spins opposed in none of the Co–Fe pairs at 2.66 Å, all at 3.67 Å and none of the Fe–Fe pairs at 3.76 Å", "energy_meV_per_magnetic_atom": -102}, {"order": "Co opposed to Fe (spins opposed in all of the Co–Fe pairs at 2.66 Å, all at 3.67 Å and none of the Fe–Fe pairs at 3.76 Å)", "energy_meV_per_magnetic_atom": -54}, {"order": "parallel spins", "energy_meV_per_magnetic_atom": 0}]}, "ground_state": {"method": "r²SCAN", "program": "dft", "energy_above_hull_meV_per_atom": 69}, "notes_on_the_results": {"notes": ["By their coarse meshes of k-points, the list's energies can be several meV off.", "Spins are opposed in half of the Co–Fe pairs at 2.69 Å and in none at 3.57 Å. The spins form alternating (110) layers, 2.7 Å apart.", "This is the lowest state found from ten collinear starts. The list's distances and energies, per Fe or Co atom, are from rougher runs with fewer k-points, on the structure relaxed from parallel spins. With the two compared states relaxed and with the full k-points, this state lies 134 meV per Fe or Co atom below parallel spins. The list leaves out further states, from −40 up."]}}